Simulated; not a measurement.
{"formula": "CrSi", "space_group": "P2_13", "property": "shifts of the vibrations at Γ with pressure", "method": {"name": "harmonic modes at Γ, from force constants by displacements in r²SCAN, in cells with 2% less and more volume, with the shape and atoms relaxed, in the same magnetic order", "program": "The DFT code, with our own scripts for the modes and their slopes", "known_error": "In our only test on a metal, Sb, the slope was nearly twice the measured one, while in 14 insulators without moments, half of 62 measured slopes, all under 10 cm⁻¹ per GPa, were met within 0.4."}, "notes": ["A Grüneisen parameter is −d ln ν/d ln V, and a slope is that times the frequency over the bulk modulus, both at zero pressure and 0 K.", "The magnetic order lowers the symmetry, and so splits some lines. Their means are given.", "In our tests, two codes' Grüneisen parameters differed by up to 0.15 for lines above 170 cm⁻¹, and mostly by up to 0.4 for those from 90 to 150, and none under 90 was compared.", "The k-points can move a metal's low modes far: in our tests a denser mesh raised one by half in one metal, and made a large imaginary one real in another.", "The remaining notes are on the crystal's structure and ground state.", "r²SCAN puts the magnetic metals Cr, Fe and Co too low in energy beside many of their compounds, so one that has been made can seem unstable, most of all where that element is among its competing phases.", "r²SCAN can give a metal moments that are too large, or that the real one lacks, and can choose the wrong order."], "caution": "Some of these results are doubtful; see the notes after them.", "values": {"highest_mode_slope_cm-1_per_GPa": 4.5, "highest_mode_gruneisen_parameter": 1.57, "least_gruneisen_parameter_of_modes_from_50_cm-1": 0.66, "modes": [{"frequency_cm-1": 191, "symmetry": "E", "allowed_in": "Raman", "gruneisen_parameter": 1.05, "slope_cm-1_per_GPa": 1.3, "kinetic_energy_and_motion": "Si 53%, Cr 47%"}, {"frequency_cm-1": 210, "symmetry": "T", "allowed_in": "Raman and infrared", "gruneisen_parameter": 0.66, "slope_cm-1_per_GPa": 0.9, "kinetic_energy_and_motion": "Cr 57%, Si 43%"}, {"frequency_cm-1": 214, "symmetry": "T", "allowed_in": "Raman and infrared", "gruneisen_parameter": 0.88, "slope_cm-1_per_GPa": 1.2, "kinetic_energy_and_motion": "Cr 66%, Si 34%"}, {"frequency_cm-1": 306, "symmetry": "A", "allowed_in": "Raman", "gruneisen_parameter": 1.56, "slope_cm-1_per_GPa": 3.0, "kinetic_energy_and_motion": "Cr 98%"}, {"frequency_cm-1": 316, "symmetry": "T", "allowed_in": "Raman and infrared", "gruneisen_parameter": 1.85, "slope_cm-1_per_GPa": 3.7, "kinetic_energy_and_motion": "Si 58%, Cr 42%; stretches Cr–Si"}, {"frequency_cm-1": 329, "symmetry": "E", "allowed_in": "Raman", "gruneisen_parameter": 1.72, "slope_cm-1_per_GPa": 3.6, "kinetic_energy_and_motion": "Cr 53%, Si 47%; stretches Cr–Si"}, {"frequency_cm-1": 332, "symmetry": "T", "allowed_in": "Raman and infrared", "gruneisen_parameter": 1.91, "slope_cm-1_per_GPa": 4.0, "kinetic_energy_and_motion": "Si 55%, Cr 45%; stretches Cr–Si"}, {"frequency_cm-1": 401, "symmetry": "A", "allowed_in": "Raman", "gruneisen_parameter": 1.36, "slope_cm-1_per_GPa": 3.5, "kinetic_energy_and_motion": "Si 98%; stretches Cr–Si"}, {"frequency_cm-1": 452, "symmetry": "T", "allowed_in": "Raman and infrared", "gruneisen_parameter": 1.57, "slope_cm-1_per_GPa": 4.5, "kinetic_energy_and_motion": "Si 75%, Cr 25%; stretches Cr–Si"}], "bulk_modulus_GPa": 158}, "structure": {"cell": {"a": 4.621}, "sites": [["Cr", "4a", 0.1114, 0.1114, 0.1114], ["Si", "4a", 0.4039, 0.4039, 0.4039]], "relaxed_in": "r²SCAN", "starting_structure": "a measured one from the Crystallography Open Database"}, "ground_state": {"method": "r²SCAN", "program": "dft", "energy_above_hull_meV_per_atom": 70, "magnetic_order": "ferrimagnetic", "kind_of_order_is_decided_in_this_method": false}, "notes_on_the_results": {"notes": ["If it's really a metal, free electrons largely hide the infrared lines.", "A separate calculation of its harmonic spectrum, by frozen waves, found no imaginary mode at its own wavevectors.", "The remaining notes are on the crystal's structure and ground state.", "The magnetic order is undecided, since the lowest states are too close to rank with confidence.", "In its magnetic order, a distortion strains the crystal by up to 0.7% and shifts atoms by up to 0.05 Å, which is averaged out in the structure that is given."]}, "run_times": {"this_property": ["r²SCAN relaxation in a fixed cell, 5 runs (8 atoms, 896 k-points, spin-polarised): from 22 s (2 steps) to 50 s (5 steps) on 16 vCPUs (AMD EPYC), summing to 2.7 min.", "r²SCAN finite-difference Γ-point phonons with their ground state, 3 runs (8 atoms, 896 k-points, spin-polarised): 14 min each on 16 vCPUs (AMD EPYC), summing to 42 min.", "Together these used 12 vCPU-hours."]}}